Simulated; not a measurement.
{"formula": "In6S7", "space_group": "P2_1/m", "property": "band gap under pressure", "method": {"name": "r²SCAN, from cells of slightly less and more volume with the shape and atoms relaxed, at 0 K", "program": "dft", "known_error": "In our tests of r²SCAN on nine mostly stiff crystals without moments, the gap's dE/d ln V was on average 1.0 eV from the measured one and its dE/dP 7 meV per GPa, though a soft crystal's error per GPa can be many times that."}, "caution": "The crystal's structure or ground state is in some doubt; see the notes after the results.", "values": {"gap_slope_with_pressure_meV_per_GPa": -114, "gap_slope_with_log_volume_eV": 4.99, "least_direct_gap_slope_with_log_volume_eV": 4.99, "hydrostatic_bulk_modulus_GPa": 43.6}, "structure": {"cell": {"a": 9.168, "b": 3.906, "c": 17.388, "beta": 101.98}, "sites": [["In", "2e", 0.0238, 0.25, 0.1035], ["In", "2e", 0.0711, 0.25, 0.6238], ["In", "2e", 0.327, 0.25, 0.969], ["In", "2e", 0.4718, 0.25, 0.7769], ["In", "2e", 0.6442, 0.25, 0.4531], ["In", "2e", 0.8172, 0.25, 0.6875], ["S", "2e", 0.1163, 0.25, 0.8485], ["S", "2e", 0.1671, 0.25, 0.4971], ["S", "2e", 0.2381, 0.25, 0.2285], ["S", "2e", 0.5371, 0.25, 0.0894], ["S", "2e", 0.5583, 0.25, 0.5898], ["S", "2e", 0.7511, 0.25, 0.324], ["S", "2e", 0.8314, 0.25, 0.9675]], "relaxed_in": "r²SCAN", "starting_structure": "a measured one from the Crystallography Open Database"}, "ground_state": {"method": "r²SCAN", "program": "dft", "energy_above_hull_meV_per_atom": 23, "band_gap_eV": 0.46, "magnetic_order": "none"}, "notes_on_the_results": {"notes": ["With 2% less and more volume (steps of 0.02 in ln V), and the shape and atoms relaxed, the pressure changes by +0.92 and −0.82 GPa, which is a bulk modulus of 43.6 GPa. Each 1% of volume changes a by 0.29%, b by 0.23% and c by 0.51%, and the angles too.", "The r²SCAN gap changes by −95 meV when squeezed and by +104 meV when stretched, so dE/d ln V is 4.99 eV and dE/dP is −114.3 meV per GPa.", "The gap stays direct, so the least direct gap has nearly the same slope.", "The remaining notes are on the crystal's structure and ground state.", "In r²SCAN, a gap as narrow as this crystal's is often half the real one, or less."]}, "run_times": {"this_property": ["r²SCAN relaxation in a fixed cell, 9 runs (26 atoms, 72 k-points): from 70 s (3 steps) to 4.2 min (9 steps) on 16 vCPUs, summing to 24 min.", "r²SCAN single point with band energies, 3 runs (26 atoms, 48 k-points, bands at 44 k-points): 15 to 30 s each on 16 vCPUs, summing to 73 s.", "Together these used 6.6 vCPU-hours."]}}